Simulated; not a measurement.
{"formula": "La3Ru3Ga", "space_group": "Cmcm", "property": "optical response and colour of a metal", "method": {"name": "r²SCAN", "program": "dft", "known_error": "In our tests on 21 metals, its reflectance near 633 nm missed the measured one by 4 percentage points in the median, but by 19 to 28 in copper, TiN and AuAl₂, and in an earlier test by 38 in VN."}, "notes": ["The spectrum is that of independent particles, without local fields or spin–orbit coupling. The free electrons' damping isn't calculated, but taken as 0.1 eV. The transitions between bands are smeared by 0.1 eV, and their lifetimes, which would smooth peaks and dips, are left out.", "A reflectance is a flat surface's at normal incidence, and the colour is that of its mirror reflection in daylight. They and ε are means over polarisations. The film is free-standing and has that mean ε, and the sunlight is AM1.5G. The sphere is far smaller than the wavelength, and a value for a range is a mean over photon energy.", "r²SCAN misplaces the f levels of La, so the transitions from or to them are unreliable.", "The lowest plasmon is taken as the first energy at which ε₁ rises through zero with an ε₂ under 2, or under 5 if that zero is sharp. The strongest peak of energy loss can lie far higher. Over 8 eV ε₁ often grazes zero, so the plasmon can be many eV wide, and another zero could have counted. Its energy hasn't been tested against measurement."], "values": {"unscreened_plasma_energy_of_free_electrons_eV": 2.91, "least_unscreened_plasma_energy_over_polarisations_eV": 2.27, "polarisation_of_plasmon_and_onset": "along a", "lowest_plasmon_eV": 10.94, "interband_onset_eV": null, "reflectance_percent": {"450 nm": 57, "550 nm": 58, "633 nm": 57, "650 nm": 57}, "permittivity_at_633_nm": {"ε1": 1.8, "ε2": 27}, "interband_ε2": {"0.5 eV": 51, "0.75 eV": 48, "1 eV": 43, "1.25 eV": 39, "1.5 eV": 31, "2 eV": 26, "3 eV": 17, "5 eV": 7.3}, "colour_CIELAB": {"L*": 80, "a*": -1, "b*": 1, "C*": 1}, "sunlight_absorbed_by_an_opaque_piece_percent": 40, "daylight_through_a_10_nm_film_percent": 17, "width_of_hyperbolic_range_eV": 0.0, "absorption_of_a_small_sphere_in_water_um2_per_um3": {"400 to 700 nm": 12, "700 to 1350 nm": 4.0}, "mean_interband_ε2_from_800_to_2500_nm": 41}, "structure": {"cell": {"a": 4.149, "b": 11.241, "c": 13.442}, "sites": [["La", "4c", 0, 0.0271, 0.25], ["La", "8f", 0, 0.3016, 0.106], ["Ru", "4c", 0, 0.7323, 0.25], ["Ru", "8f", 0, 0.4107, 0.5841], ["Ga", "4a", 0, 0, 0]], "relaxed_in": "r²SCAN", "starting_structure": "a calculated one from the Alexandria database"}, "ground_state": {"method": "r²SCAN", "program": "dft", "energy_above_hull_meV_per_atom": 70, "magnetic_order": "none"}, "notes_on_the_results": {"notes": ["The free electrons' plasma energy is 2.91 eV (3.8 along a, 2.4 along b and 2.3 along c). The plasmon is given for light polarised along a, where the crystal conducts best. That polarisation's ε₁ first rises through zero at 1.30 eV, but with an ε₂ of 30 that is too damped to count as a plasmon. The lowest zero that is sharp, or has little loss, is the plasmon at 10.94 eV.", "For light polarised along a, the ε₂ of the transitions between bands is already over 1 at 0.3 eV, the lowest energy that is looked at, so no onset is given. A clear window, in which it stays under 1 just above the plasmon, is looked for only where the plasmon lies under 5 eV.", "At 633 nm, by axis, ε is 0.58 + 25i along a, 5.6 + 25i along b and −0.73 + 30i along c. Depending on the polarisation, it reflects 57% along a, 54% along b and 60% along c, a contrast of 6 points.", "The absorption of a small sphere of it in water has no strong, clear peak between 0.5 and 5 eV, but rises to 71 μm² per μm³ by 5 eV. The sphere's plasmon needs ε₁ near −3.5 and a small ε₂.", "From 1.33 eV to 2.53 eV, ε₁ is negative for one polarisation and positive for another, and that is the widest of several such stretches. But to count as hyperbolic it has to be larger in size than ε₂ in both, and no such range is 0.05 eV wide. Within that stretch it comes nearest at 2.22 eV, where ε is −0.69 + 23i along a, 3.1 + 25i along b and −3.5 + 28i along c."]}, "run_times": {"this_property": ["r²SCAN single point with independent-particle optics (14 atoms, 192 k-points, 287 bands, k·p interpolation between the k-points): 18 min on 4 vCPUs (Intel Xeon)."]}}